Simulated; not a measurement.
{"reaction": "GaF(OH)2 → Ga(OH)2 + F", "what": "Loss of F from fluorodihydroxogallium as a radical, in the gas", "ligands": {"OH": "hydroxo"}, "about": "Each species is calculated as one uncharged molecule in vacuum, in its lowest form found, whatever its form in a real solid, liquid or vapour. Molecules are chosen to fill series, and some have never been made.", "series": ["Loss of F from MF(OH)2 as a radical, in the gas", "Loss of X from Ga(OH)2X as a radical, in the gas", "Loss of F from GaFZ2 as a radical, in the gas", "Loss of F from GaFₙ(OH)₃₋ₙ as a radical, in the gas"], "method": {"program": "The DFT code, in Gaussian basis sets, with all electrons and scalar relativity (X2C).", "structures": "Shapes, conformers and spins were searched with the learned potential OrbMol-v2. The lowest few of each spin were then relaxed in PBE0-D3(BJ), which also gave the harmonic vibrations. That used x2c-TZVPPall on C and H, and the energies' basis on other atoms.", "energies": "Single points on those structures, each with a search for lower electronic states, in x2c-TZVPPall (quadruple zeta from K on) with added diffuse functions, and with no counterpoise correction. Open shells are unrestricted, and so is a singlet where that lowers it. Each species has the spin that is lowest in ωB97M-V, which is the main method. ωB97M(2) is a double hybrid.", "CCSD(T)": "On restricted Hartree–Fock orbitals, in x2c-TZVPPall, plus MP2's change on going to x2c-QZVPPall with added diffuse functions. Hf to Hg instead have cc-pwCVTZ-PP and cc-pwCVQZ-PP, with core potentials. The valence is correlated, with any shells just under it, and the rest is frozen. It isn't extrapolated to a complete basis.", "thermal_terms": "An ideal gas at 1 bar, of rigid rotors with PBE0-D3(BJ)'s unscaled harmonic vibrations. The entropy of modes under about 100 cm⁻¹ is damped by Grimme's formula. Only one conformer counts, so entropies and free energies of floppy molecules are rough. All the methods share these terms, and the spin–orbit shift.", "charges_and_bond_orders": "Intrinsic charges and spin populations come from the DFT code's own form of intrinsic atomic orbitals, and bond orders are Wiberg–Mayer indices in similar orbitals.", "spin_orbit_coupling": "Only degenerate radicals' first-order lowering is counted, from their PBE0 orbitals, or for a free atom from the DFT code's built-in PBE atom."}, "check_against_measurements": "This reaction counts as unchecked, as the check had too few cases like it. On 36 measured main-group bond enthalpies (nearly all to H, halogens or alkyls, and none of them to Ga or In), ωB97M-V is off by a mean of 10 kJ/mol (3.1%), and passes the marks that were set beforehand.", "check_of_the_search": "Of 139 random reactions that were searched again, with 2.5 times the effort and other random starts, 0 of 263 species and 2 of 32 saddles came out over 4 kJ/mol lower. The largest fall in a barrier was 41 kJ/mol (13%). The reaction enthalpies moved by a mean of 0.1 kJ/mol (0.04%). That leaves out 1 whose repeat hadn't ended.", "products_less_reactants": {"enthalpy_at_298_K_kJ_per_mol": {"ωB97M-V": 515.9, "PBE0-D3(BJ)": 503.9, "r²SCAN-D4": 509.3, "ωB97M(2)": 519.4, "CCSD(T)": 525.6}, "agreement": "The 5 values agree on its sign. They span 22 kJ/mol, or 4% of ωB97M-V's.", "its_parts_kJ_per_mol": {"ωB97M-V electronic energy": 522.4, "spin–orbit shift": -1.7, "PBE0-D3(BJ) zero-point energy": -8.5, "heating to 298 K": 3.6}, "PBE0-D3(BJ)_entropy_at_298_K_J_per_mol_K": 137, "ωB97M-V_Gibbs_energy_at_1_bar_kJ_per_mol": {"298 K": 475, "500 K": 447, "700 K": 419}, "D3(BJ)_dispersion's_part_of_PBE0's_value_kJ_per_mol": 1.1}, "the_broken_bond_in_PBE0-D3(BJ)": {"ligand": "F", "distances_Å": {"Ga–F": 1.746}, "bond_order": 0.67, "relaxed_force_constant_N_per_m": 403, "ligand's_intrinsic_charge_e": -0.57, "ligand's_Bader_charge_e": -0.73, "electronic_energy_to_part_the_unrelaxed_fragments_kJ_per_mol": 516, "their_relaxation_afterwards_kJ_per_mol": {"the rest": -6, "the ligand": 0}}, "ceilings_on_the_rate": {"method": "A rough ceiling, as no path was searched: the equilibrium constant, times the rate at which the two products would rejoin if every collision of hard spheres 5 Å across did so, and at most kT/h. A barrier to rejoining, a change of spin or the need to line up makes the real rate lower, perhaps by powers of ten. It's the forward rate alone, in the high-pressure limit, so a small molecule at a reactor's pressure can be far slower, and a surface far faster. The rates aren't checked against measurements, and an error of 10 kJ/mol changes one 8-fold at 300 °C. The methods share their entropies, whose error can be tenfold too, and isn't in the spread.", "200 °C": {"log10_of_the_rate_per_s": {"ωB97M-V": -39.8, "PBE0-D3(BJ)": -38.5, "r²SCAN-D4": -39.0, "ωB97M(2)": -40.2, "CCSD(T)": -40.8}, "spread_across_methods_in_powers_of_ten": 2.4, "in_ωB97M-V": {"set_by": "the products' parting", "ΔH_kJ_per_mol": 517, "log10_of_the_prefactor_of_exp(−ΔH/RT)_per_s": 17.3}}, "300 °C": {"log10_of_the_rate_per_s": {"ωB97M-V": -29.9, "PBE0-D3(BJ)": -28.8, "r²SCAN-D4": -29.3, "ωB97M(2)": -30.2, "CCSD(T)": -30.7}, "spread_across_methods_in_powers_of_ten": 2.0, "in_ωB97M-V": {"set_by": "the products' parting", "ΔH_kJ_per_mol": 517, "log10_of_the_prefactor_of_exp(−ΔH/RT)_per_s": 17.2}}, "400 °C": {"log10_of_the_rate_per_s": {"ωB97M-V": -22.9, "PBE0-D3(BJ)": -22.0, "r²SCAN-D4": -22.4, "ωB97M(2)": -23.2, "CCSD(T)": -23.6}, "spread_across_methods_in_powers_of_ten": 1.7, "in_ωB97M-V": {"set_by": "the products' parting", "ΔH_kJ_per_mol": 517, "log10_of_the_prefactor_of_exp(−ΔH/RT)_per_s": 17.2}}}, "species": [{"species": "GaF(OH)2", "name": "fluorodihydroxogallium", "formula": "H2FGaO2", "spin": "singlet", "starts_relaxed": {"by the learned potential": 32, "by DFT, until clearly higher": 4}, "in_PBE0-D3(BJ)": {"bonds_to_the_centre": [{"ligand": "F", "count": 1, "distances_Å": {"Ga–F": 1.746}, "bond_order": 0.67, "relaxed_force_constant_N_per_m": 403, "ligand's_intrinsic_charge_e": -0.57}, {"ligand": "OH", "count": 2, "distances_Å": {"Ga–O": 1.753}, "bond_order": 0.9, "relaxed_force_constant_N_per_m": 418, "ligand's_intrinsic_charge_e": -0.41}], "angles_degrees": {"F–Ga–O": [119], "O–Ga–O": [122]}, "centre's_charge_e": {"intrinsic": 1.4, "Bader": 1.94}, "dipole_moment_D": 0.62, "highest_filled_level_eV": -9.44, "orbital_gap_eV": 7.84, "zero_point_energy_kJ_per_mol": 77.5, "entropy_at_298_K_J_per_mol_K": 313, "strongest_harmonic_infrared_bands_[cm⁻¹,km/mol]": [[360, 197], [718, 84], [764, 146], [903, 128], [3906, 168]], "atoms_Å": "Ga 0.000 0.000 0.000; F -0.753 -0.627 -1.445; O 0.739 1.589 -0.045; H 0.673 2.005 -0.906; O -0.008 -0.981 1.452; H -0.456 -1.820 1.330"}}, {"species": "Ga(OH)2", "name": "dihydroxogallium", "formula": "H2GaO2", "spin": "doublet", "⟨S²⟩_in_ωB97M-V": 0.755, "starts_relaxed": {"by the learned potential": 32, "by DFT, until clearly higher": 4}, "in_PBE0-D3(BJ)": {"bonds_to_the_centre": [{"ligand": "OH", "count": 2, "distances_Å": {"Ga–O": 1.79}, "bond_order": 0.94, "relaxed_force_constant_N_per_m": 332, "ligand's_intrinsic_charge_e": -0.41}], "angles_degrees": {"O–Ga–O": [113]}, "centre's_charge_e": {"intrinsic": 0.83, "Bader": 1.21}, "centre's_intrinsic_spin_population": 0.69, "dipole_moment_D": 2.9, "highest_filled_level_eV": -6.47, "orbital_gap_eV": 3.18, "zero_point_energy_kJ_per_mol": 69.0, "entropy_at_298_K_J_per_mol_K": 292, "strongest_harmonic_infrared_bands_[cm⁻¹,km/mol]": [[324, 149], [670, 166], [788, 53], [841, 121], [3910, 160]], "atoms_Å": "Ga 0.000 0.000 0.000; O 0.129 1.344 -1.174; H 1.022 1.514 -1.477; O -1.677 -0.298 0.550; H -1.759 -1.017 1.179"}}, {"species": "F", "name": "fluorine atom", "formula": "F", "smiles": "[F]", "spin": "doublet", "⟨S²⟩_in_ωB97M-V": 0.752}], "run_times": ["search over shapes, conformers and spins, with the learned potential OrbMol-v2, 2 runs (5 to 6 atoms): 24 to 36 s each on 4 vCPUs (Intel Xeon).", "PBE0-D3(BJ) relaxations and vibrations, in the DFT code, 3 runs (1 to 6 atoms): 4 to 198 s each on 4 vCPUs (AMD EPYC).", "single points in four functionals, with PBE0's charges and bond orders, in the DFT code, 3 runs (1 to 6 atoms): 3 to 43 s each on 4 vCPUs (AMD EPYC).", "CCSD(T) in a triple-zeta basis, and MP2 in a quadruple-zeta one, in the DFT code, 2 runs (5 to 6 atoms): 18 to 23 s each on 8 vCPUs (AMD EPYC, Intel Xeon).", "CCSD(T) in a triple-zeta basis, and MP2 in a quadruple-zeta one, in the DFT code (1 atoms): 4 s on 4 vCPUs (AMD EPYC).", "PBE0-D3(BJ) single points of the two unrelaxed fragments, in the DFT code (5 atoms): 4 s on 4 vCPUs (AMD EPYC)."]}